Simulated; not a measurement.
{"series": "Capture at the (-2/-3) level of v_Si in 4H-SiC, alone and with a neighbouring defect", "what_changes": "the neighbour", "about": "These values are gathered from the members' own records, and the series may have further members that aren't given here. A pair of members is compared in the methods that have both. The methods disagree on it if two put it in opposite orders, each by more than any stated margin, and it's otherwise too close to tell if one is within that margin. Signs are counted likewise. A percentage is null where the mean size is within the margin. Agreement between methods doesn't show that they're right.", "quantities": [{"quantity": "the level above the valence band, in eV", "methods_and_checks": ["DFT, in supercells of 120 to 224 sites, with the screened hybrid HSE06, r²SCAN with 1/ε∞ of exact exchange (DD-r²SCAN), the middle-range hybrid HISS and plain r²SCAN. Each has its own band edges and its own curves, along the line between the two charges' minima. A small v is a vacancy. HSE06's levels passed their lab check, missing 55 measured ones, mostly in Si, Ge and GaN, by 0.13 eV on average (10% of the gap), while HISS's and r²SCAN's failed it. HSE06's differences within a host missed by 0.14 eV, nearly their own mean size, its only three in oxides were about 0.4 eV too shallow, and no gate oxide or silicon nitride was checked."], "members": [{"member": "v_Si", "note": "It lies on the quasi-cubic site of Si. Its own record has further notes.", "HSE06": 2.68, "DD-r²SCAN": 2.87, "HISS": 3.06, "r²SCAN": 2.34}, {"member": "v_C–v_Si", "note": "It lies on the hexagonal site of C and the quasi-cubic site of Si. It's outside the gap in r²SCAN.", "HSE06": 3.06, "DD-r²SCAN": 3.16, "HISS": 3.39, "r²SCAN": 2.65}, {"member": "v_Si–H_i", "note": "It lies on the quasi-cubic site of Si. Its own record has further notes.", "HSE06": 2.6, "DD-r²SCAN": 2.79, "HISS": 2.99, "r²SCAN": 2.26}, {"member": "B_C–v_Si", "note": "It lies on the hexagonal site of C and the quasi-cubic site of Si. Its own record has further notes. The search for starts, in HSE06 or r²SCAN, met a state well under its own lowest B_C–v_Si(-2), at this charge or another, in which the host had rearranged further or another defect had formed. That state wasn't taken as a start.", "HSE06": 2.64, "DD-r²SCAN": 2.82, "HISS": 3.0, "r²SCAN": 2.3}, {"member": "B_Si–v_Si", "note": "It lies on the hexagonal site of Si and the hexagonal site of Si. Its own record has further notes.", "HSE06": 2.72, "DD-r²SCAN": 2.88, "HISS": 3.07, "r²SCAN": 2.35}, {"member": "C_Si–v_Si", "note": "It lies on the hexagonal site of Si and the quasi-cubic site of Si. Its own record has further notes.", "HSE06": 2.76, "DD-r²SCAN": 2.94, "HISS": 3.13, "r²SCAN": 2.43}, {"member": "N_C–v_Si", "note": "It lies on the hexagonal site of C and the quasi-cubic site of Si.", "HSE06": 2.69, "DD-r²SCAN": 2.87, "HISS": 3.07, "r²SCAN": 2.34}, {"member": "F_C–v_Si", "note": "It lies on the hexagonal site of Si and the quasi-cubic site of C. Its own record has further notes.", "HSE06": 2.86, "DD-r²SCAN": 3.06, "HISS": 3.27, "r²SCAN": 2.5}, {"member": "v_Si–F_i", "note": "It lies on the quasi-cubic site of Si.", "HSE06": 2.91, "DD-r²SCAN": 3.12, "HISS": 3.31, "r²SCAN": 2.59}, {"member": "Mg_Si–v_Si", "note": "It lies on the hexagonal site of Si and the quasi-cubic site of Si. Its own record has further notes. The search for starts, in HSE06 or r²SCAN, met a state well under its own lowest Mg_Si–v_Si(-2), at this charge or another, in which the host had rearranged further or another defect had formed. That state wasn't taken as a start. The search for starts, in HSE06 or r²SCAN, met a state well under its own lowest Mg_Si–v_Si(-3), at this charge or another, in which the host had rearranged further or another defect had formed. That state wasn't taken as a start.", "HSE06": 2.16, "DD-r²SCAN": 2.33, "HISS": 2.59, "r²SCAN": 1.77}, {"member": "Al_Si–v_Si", "note": "It lies on the hexagonal site of Si and the quasi-cubic site of Si. Its own record has further notes.", "HSE06": 2.72, "DD-r²SCAN": 2.88, "HISS": 3.06, "r²SCAN": 2.34}, {"member": "P_C–v_Si", "note": "It lies on the hexagonal site of C and the quasi-cubic site of Si. Its own record has further notes.", "HSE06": 2.82, "DD-r²SCAN": 2.95, "HISS": 3.08, "r²SCAN": 2.5}, {"member": "P_Si–v_Si", "note": "It lies on the hexagonal site of Si and the quasi-cubic site of Si. Its own record has further notes.", "HSE06": 2.72, "DD-r²SCAN": 2.92, "HISS": 3.11, "r²SCAN": 2.38}, {"member": "Sc_Si–v_Si", "note": "It lies on the hexagonal site of Si and the quasi-cubic site of Si. Its own record has further notes. The search for starts, in HSE06 or r²SCAN, met a state well under its own lowest Sc_Si–v_Si(-2), at this charge or another, in which the host had rearranged further or another defect had formed. That state wasn't taken as a start. The search for starts, in HSE06 or r²SCAN, met a state well under its own lowest Sc_Si–v_Si(-3), at this charge or another, in which the host had rearranged further or another defect had formed. That state wasn't taken as a start.", "HSE06": 2.6, "DD-r²SCAN": 2.8, "HISS": 2.99, "r²SCAN": 2.23}, {"member": "Ti_Si–v_Si", "note": "It lies on the hexagonal site of Si and the quasi-cubic site of Si.", "HSE06": 2.6, "DD-r²SCAN": 2.79, "HISS": 3.0, "r²SCAN": 2.25}, {"member": "V_Si–v_Si", "note": "It lies on the hexagonal site of Si and the quasi-cubic site of Si. Its own record has further notes.", "HSE06": 2.66, "DD-r²SCAN": 2.76, "HISS": 2.73, "r²SCAN": 2.47}, {"member": "Ga_Si–v_Si", "note": "It lies on the hexagonal site of Si and the quasi-cubic site of Si. Its own record has further notes.", "HSE06": 2.66, "DD-r²SCAN": 2.83, "HISS": 3.01, "r²SCAN": 2.28}, {"member": "Ge_Si–v_Si", "note": "It lies on the quasi-cubic site of Si and the quasi-cubic site of Si. Its own record has further notes.", "HSE06": 2.68, "DD-r²SCAN": 2.86, "HISS": 3.04, "r²SCAN": 2.37}, {"member": "As_Si–v_Si", "note": "It lies on the hexagonal site of Si and the quasi-cubic site of Si. Its own record has further notes.", "HSE06": 2.71, "DD-r²SCAN": 2.9, "HISS": 3.1, "r²SCAN": 2.37}], "agreement": {"margin": 0.03, "all methods": {"on_each_member's_sign": {"agree": 19, "disagree": 0}, "on_each_pair's_order": {"agree": 113, "disagree": 14, "too_close_to_tell": 44}}, "DD-r²SCAN against HSE06": {"on_each_member's_sign": {"agree": 19, "disagree": 0}, "on_each_pair's_order": {"agree": 130, "disagree": 1, "too_close_to_tell": 40}, "mean_difference": 0.173, "mean_absolute_difference_as_percent_of_the_mean_size": 6.4, "mean_absolute_difference_in_changes_between_members_as_percent_of_their_mean_size": 19.1}, "HISS against HSE06": {"on_each_member's_sign": {"agree": 19, "disagree": 0}, "on_each_pair's_order": {"agree": 122, "disagree": 4, "too_close_to_tell": 45}, "mean_difference": 0.355, "mean_absolute_difference_as_percent_of_the_mean_size": 13.2, "mean_absolute_difference_in_changes_between_members_as_percent_of_their_mean_size": 39.1}, "r²SCAN against HSE06": {"on_each_member's_sign": {"agree": 19, "disagree": 0}, "on_each_pair's_order": {"agree": 129, "disagree": 5, "too_close_to_tell": 37}, "mean_difference": -0.344, "mean_absolute_difference_as_percent_of_the_mean_size": 12.7, "mean_absolute_difference_in_changes_between_members_as_percent_of_their_mean_size": 25.7}}}, {"quantity": "the mean of the two charges' relaxation energies, in eV", "methods_and_checks": ["DFT, in supercells of 120 to 224 sites, with the screened hybrid HSE06, r²SCAN with 1/ε∞ of exact exchange (DD-r²SCAN), the middle-range hybrid HISS and plain r²SCAN. Each has its own band edges and its own curves, along the line between the two charges' minima. A small v is a vacancy. These missed their lab check: 20 in HSE06, mostly in GaN, were too large by 0.17 eV on average (53% of their mean), as an offset and not a factor, though changes within a host were good to 28%."], "members": [{"member": "v_Si", "note": "It lies on the quasi-cubic site of Si. Its own record has further notes.", "HSE06": 0.33, "DD-r²SCAN": 0.37, "HISS": 0.43, "r²SCAN": 0.28}, {"member": "v_C–v_Si", "note": "It lies on the hexagonal site of C and the quasi-cubic site of Si.", "HSE06": 0.48, "DD-r²SCAN": 0.5, "HISS": 0.55, "r²SCAN": 0.43}, {"member": "v_Si–H_i", "note": "It lies on the quasi-cubic site of Si. Its own record has further notes.", "HSE06": 0.38, "HISS": 0.47, "r²SCAN": 0.33}, {"member": "B_C–v_Si", "note": "It lies on the hexagonal site of C and the quasi-cubic site of Si. Its own record has further notes.", "HSE06": 0.32, "DD-r²SCAN": 0.35, "HISS": 0.42, "r²SCAN": 0.28}, {"member": "B_Si–v_Si", "note": "It lies on the hexagonal site of Si and the hexagonal site of Si. Its own record has further notes.", "HSE06": 0.34, "DD-r²SCAN": 0.36, "r²SCAN": 0.31}, {"member": "C_Si–v_Si", "note": "It lies on the hexagonal site of Si and the quasi-cubic site of Si. Its own record has further notes.", "HSE06": 0.34, "DD-r²SCAN": 0.37, "HISS": 0.44, "r²SCAN": 0.28}, {"member": "N_C–v_Si", "note": "It lies on the hexagonal site of C and the quasi-cubic site of Si.", "HSE06": 0.38, "HISS": 0.47, "r²SCAN": 0.33}, {"member": "F_C–v_Si", "note": "It lies on the hexagonal site of Si and the quasi-cubic site of C. Its own record has further notes.", "DD-r²SCAN": 0.44, "HISS": 0.5, "r²SCAN": 0.35}, {"member": "v_Si–F_i", "note": "It lies on the quasi-cubic site of Si.", "HSE06": 0.42, "DD-r²SCAN": 0.45, "HISS": 0.52, "r²SCAN": 0.34}, {"member": "Mg_Si–v_Si", "note": "It lies on the hexagonal site of Si and the quasi-cubic site of Si. Its own record has further notes.", "DD-r²SCAN": 0.25, "HISS": 0.29, "r²SCAN": 0.22}, {"member": "Al_Si–v_Si", "note": "It lies on the hexagonal site of Si and the quasi-cubic site of Si. Its own record has further notes.", "HSE06": 0.35, "DD-r²SCAN": 0.37, "r²SCAN": 0.31}, {"member": "P_C–v_Si", "note": "It lies on the hexagonal site of C and the quasi-cubic site of Si. Its own record has further notes.", "HSE06": 0.33, "DD-r²SCAN": 0.33, "r²SCAN": 0.3}, {"member": "P_Si–v_Si", "note": "It lies on the hexagonal site of Si and the quasi-cubic site of Si. Its own record has further notes.", "HSE06": 0.38, "HISS": 0.47, "r²SCAN": 0.31}, {"member": "Sc_Si–v_Si", "note": "It lies on the hexagonal site of Si and the quasi-cubic site of Si. Its own record has further notes.", "HSE06": 0.39, "DD-r²SCAN": 0.39, "HISS": 0.48, "r²SCAN": 0.36}, {"member": "Ti_Si–v_Si", "note": "It lies on the hexagonal site of Si and the quasi-cubic site of Si.", "HSE06": 0.38, "HISS": 0.47, "r²SCAN": 0.32}, {"member": "V_Si–v_Si", "note": "It lies on the hexagonal site of Si and the quasi-cubic site of Si. Its own record has further notes.", "HSE06": 0.37, "DD-r²SCAN": 0.37, "HISS": 0.36, "r²SCAN": 0.29}, {"member": "Ga_Si–v_Si", "note": "It lies on the hexagonal site of Si and the quasi-cubic site of Si. Its own record has further notes.", "HSE06": 0.33, "DD-r²SCAN": 0.35, "HISS": 0.4, "r²SCAN": 0.29}, {"member": "Ge_Si–v_Si", "note": "It lies on the quasi-cubic site of Si and the quasi-cubic site of Si. Its own record has further notes.", "HSE06": 0.34, "DD-r²SCAN": 0.37, "HISS": 0.44, "r²SCAN": 0.29}, {"member": "As_Si–v_Si", "note": "It lies on the hexagonal site of Si and the quasi-cubic site of Si. Its own record has further notes.", "HSE06": 0.39, "DD-r²SCAN": 0.42, "HISS": 0.47, "r²SCAN": 0.31}]}, {"quantity": "the classical barrier to capturing an electron, in eV, where the level is in the gap and the curves give one under 2.5", "methods_and_checks": ["DFT, in supercells of 120 to 224 sites, with the screened hybrid HSE06, r²SCAN with 1/ε∞ of exact exchange (DD-r²SCAN), the middle-range hybrid HISS and plain r²SCAN. Each has its own band edges and its own curves, along the line between the two charges' minima. A small v is a vacancy. These missed their lab check: half of 16 in HSE06 were 0.12 to 2.3 eV where the measured activation energy is under 0.09, so a high one doesn't show that the real capture is slow."], "members": [{"member": "v_Si", "note": "It lies on the quasi-cubic site of Si. Its own record has further notes. HSE06's, DD-r²SCAN's and HISS's rest on an extended curve.", "HSE06": 0.01, "DD-r²SCAN": 0.06, "HISS": 0.02, "r²SCAN": 0.0}, {"member": "v_C–v_Si", "note": "It lies on the hexagonal site of C and the quasi-cubic site of Si.", "HSE06": 0.09, "DD-r²SCAN": 0.01, "HISS": 0.03}, {"member": "v_Si–H_i", "note": "It lies on the quasi-cubic site of Si. Its own record has further notes.", "HSE06": 0.01, "DD-r²SCAN": 0.04, "HISS": 0.02, "r²SCAN": 0.0}, {"member": "B_C–v_Si", "note": "It lies on the hexagonal site of C and the quasi-cubic site of Si. Its own record has further notes.", "HSE06": 0.02, "DD-r²SCAN": 0.07, "HISS": 0.04, "r²SCAN": 0.0}, {"member": "B_Si–v_Si", "note": "It lies on the hexagonal site of Si and the hexagonal site of Si. Its own record has further notes. HSE06's, DD-r²SCAN's and HISS's rest on an extended curve.", "HSE06": 0.0, "DD-r²SCAN": 0.04, "HISS": 0.02, "r²SCAN": 0.0}, {"member": "C_Si–v_Si", "note": "It lies on the hexagonal site of Si and the quasi-cubic site of Si. Its own record has further notes. HSE06's and DD-r²SCAN's rest on an extended curve.", "HSE06": 0.0, "DD-r²SCAN": 0.02, "HISS": 0.01, "r²SCAN": 0.01}, {"member": "N_C–v_Si", "note": "It lies on the hexagonal site of C and the quasi-cubic site of Si.", "HSE06": 0.0, "DD-r²SCAN": 0.02, "HISS": 0.01, "r²SCAN": 0.0}, {"member": "F_C–v_Si", "note": "It lies on the hexagonal site of Si and the quasi-cubic site of C. Its own record has further notes.", "HSE06": 0.01, "DD-r²SCAN": 0.0, "HISS": 0.0, "r²SCAN": 0.05}, {"member": "v_Si–F_i", "note": "It lies on the quasi-cubic site of Si.", "HSE06": 0.03, "DD-r²SCAN": 0.0, "HISS": 0.01, "r²SCAN": 0.08}, {"member": "Mg_Si–v_Si", "note": "It lies on the hexagonal site of Si and the quasi-cubic site of Si. Its own record has further notes."}, {"member": "Al_Si–v_Si", "note": "It lies on the hexagonal site of Si and the quasi-cubic site of Si. Its own record has further notes. HSE06's, DD-r²SCAN's and HISS's rest on an extended curve.", "HSE06": 0.0, "DD-r²SCAN": 0.04, "HISS": 0.02, "r²SCAN": 0.0}, {"member": "P_C–v_Si", "note": "It lies on the hexagonal site of C and the quasi-cubic site of Si. Its own record has further notes.", "HSE06": 0.0, "DD-r²SCAN": 0.03, "HISS": 0.02, "r²SCAN": 0.03}, {"member": "P_Si–v_Si", "note": "It lies on the hexagonal site of Si and the quasi-cubic site of Si. Its own record has further notes.", "HSE06": 0.0, "DD-r²SCAN": 0.01, "HISS": 0.0, "r²SCAN": 0.01}, {"member": "Sc_Si–v_Si", "note": "It lies on the hexagonal site of Si and the quasi-cubic site of Si. Its own record has further notes. HSE06's, DD-r²SCAN's and HISS's rest on an extended curve.", "HSE06": 0.01, "DD-r²SCAN": 0.05, "HISS": 0.03, "r²SCAN": 0.0}, {"member": "Ti_Si–v_Si", "note": "It lies on the hexagonal site of Si and the quasi-cubic site of Si. HSE06's, DD-r²SCAN's, HISS's and r²SCAN's rest on an extended curve.", "HSE06": 0.03, "DD-r²SCAN": 0.07, "HISS": 0.03, "r²SCAN": 0.0}, {"member": "V_Si–v_Si", "note": "It lies on the hexagonal site of Si and the quasi-cubic site of Si. Its own record has further notes.", "HSE06": 0.01, "DD-r²SCAN": 0.09, "r²SCAN": 0.02}, {"member": "Ga_Si–v_Si", "note": "It lies on the hexagonal site of Si and the quasi-cubic site of Si. Its own record has further notes. HSE06's, DD-r²SCAN's, HISS's and r²SCAN's rest on an extended curve.", "HSE06": 0.02, "DD-r²SCAN": 0.09, "HISS": 0.04, "r²SCAN": 0.0}, {"member": "Ge_Si–v_Si", "note": "It lies on the quasi-cubic site of Si and the quasi-cubic site of Si. Its own record has further notes. HSE06's, DD-r²SCAN's and HISS's rest on an extended curve.", "HSE06": 0.01, "DD-r²SCAN": 0.05, "HISS": 0.02, "r²SCAN": 0.0}, {"member": "As_Si–v_Si", "note": "It lies on the hexagonal site of Si and the quasi-cubic site of Si. Its own record has further notes.", "HSE06": 0.0, "DD-r²SCAN": 0.02, "HISS": 0.01, "r²SCAN": 0.01}]}]}